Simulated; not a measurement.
{"formula": "RbCrIO6", "space_group": "C2", "property": "magnetic ordering temperature, exchange couplings and magnons", "method": {"name": "r²SCAN fit to collinear orders' energies, with a classical Monte Carlo", "program": "The DFT code and UppASD 6.0.2", "known_error": "On insulators in our tests, it came within a quarter of the measured ordering temperature for 8 of 17, and was mostly too high."}, "notes": ["These values belong to the calculated collinear order, which may well not be the real one, and another order would have others.", "The couplings are from the energies of collinear orders, with the relaxed crystal held. 20 runs were made, in cells of up to 36 atoms. The k-meshes have 18 to 45 points.", "The model leaves out anisotropy, which can hold a collinear order against a small gain.", "The Curie–Weiss temperature is much rougher than an ordering temperature, and can have the wrong sign where couplings compete.", "A coupling's neighbours are the number of such pairs that an atom of its first site has, on average.", "With the same couplings, quantum spins S would have mean-field and Curie–Weiss temperatures (S + 1)/S times as large as these classical ones.", "For Cr, Mn, Fe and Ni, r²SCAN's couplings are about 1.2 to 2.2 times too strong (judging by Alaei et al., arXiv:2504.15764). Classical spins order too low, which partly hides that in the temperature.", "The values leave out spin–orbit coupling.", "The remaining notes are on the crystal's structure and ground state.", "r²SCAN can choose the wrong magnetic order, or give one to a crystal that really has none."], "caution": "Some of these results are doubtful; see the notes after them.", "structure": {"cell": {"a": 5.165, "b": 8.669, "c": 6.369, "beta": 91.27}, "sites": [["Rb", "2a", 0, 0, 0], ["Cr", "2b", 0, 0.6754, 0.5], ["I", "2b", 0, 0.3318, 0.5], ["O", "4c", 0.1123, 0.4971, 0.6684], ["O", "4c", 0.189, 0.1921, 0.6681], ["O", "4c", 0.1979, 0.8023, 0.6698]], "relaxed_in": "r²SCAN", "starting_structure": "a calculated one from the Alexandria database"}, "values": {"neel_temperature_K": null, "mean_field_temperature_K": null, "curie_weiss_temperature_K": -35, "model_keeps_the_order": false, "magnon_bandwidth_meV": null, "mean_spins_with_what_they_induce_μB": {"Cr": 2.0}, "chief_couplings": [{"pair": "Cr–Cr", "distance_Å": 5.05, "neighbours": 4, "spins": "half opposed", "J_meV": -0.99}, {"pair": "Cr–Cr", "distance_Å": 5.16, "neighbours": 2, "spins": "opposed", "J_meV": -2.49}]}, "ground_state": {"method": "r²SCAN", "program": "dft", "energy_above_hull_meV_per_atom": 67, "magnetic_order": "antiferromagnetic"}, "notes_on_the_results": {"notes": ["They are fitted to E = −Σ J e·e over pairs of unit vectors, so a positive J favours parallel spins. There are 7 couplings, out to 8.3 Å, which take in those of longer bonds. Of the couplings, 5 are too small to tell from none, and taken as none. The fit misses the energies by 0.02 meV per spin, where those energies span 7.0 meV per spin.", "All of one atom's couplings add up to: Cr +4.98 meV. In such a sum each counts as positive where it favours this order. In the model, parallel spins lie 7.0 meV per spin above this order, with the structure held.", "Cooled in UppASD, the model ends in a spiral or canted state, 0.19 meV per spin below this order. That gain is 7.3% of the cooled state's energy. In that state the Cr–Cr pairs at 5.05 Å that are parallel in this order have a mean cosine of −0.14, and the Cr–Cr pairs at 5.05 Å that are opposed in this order have a mean cosine of −0.26.", "In a classical Monte Carlo (UppASD) the cooled state orders at 4.1 K, against 21 K in mean field. Since that state isn't the collinear order that was calculated, neither of its temperatures is given as a value. In one direction its order has next to no stiffness, since its layers or chains are hardly coupled or since couplings cancel, and a lone layer or chain of such spins never quite orders. So the Monte Carlo's figure is only an estimate: the temperature at which the order spreads across the finite sample that was simulated, or across one of its layers. Whether and where the real crystal orders would depend on its anisotropy and on quantum fluctuations, which are left out.", "The remaining notes are on the crystal's structure and ground state.", "Without a U, the gap in r²SCAN of a compound with moments on an open d shell can be several times too narrow."]}, "run_times": {"this_property": ["r²SCAN single point, 14 runs (spin-polarised): from 10 s (18 atoms, 36 k-points) to 52 s (36 atoms, 24 k-points) on 16 vCPUs, summing to 5.7 min.", "r²SCAN single point, 6 runs (18 atoms, spin-polarised): from 23 s (30 k-points) to 34 s (36 k-points) on 4 vCPUs (Intel Xeon), summing to 2.7 min.", "UppASD, classical Heisenberg Monte Carlo temperature scan with the model's ground state (2 spins and 6 couplings per cell, supercells of some thousands of spins): 1.8 min on 16 vCPUs (AMD EPYC).", "Together these used 2.2 vCPU-hours."]}}